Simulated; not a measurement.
{"formula": "Ga3AlAs4", "space_group": "P-43m", "property": "a dopant's or impurity's charge states, levels and formation energy", "of": {"defect": "Cr on Al's site"}, "series": ["Guests on Al's site in Ga3AlAs4 (P-43m)", "Cr on Al's site in different crystals"], "results": {"r²SCAN": {"method": {"name": "r²SCAN supercell at one k-point, searched from several starting structures in PBEsol, corrected for its size, and set against HSE06's band edges, with the energies of the states that are stable or nearly so from a larger supercell of 96 atoms at four k-points", "program": "VASP 6.6.1 for the supercells and the alignment of the band edges, and our DFT code for the host's permittivities, gap in HSE06 and competing phases, with our own scripts for the search, the relaxations and the size correction", "known_error": "As it's run here, against 45 measured levels of 3d metals on a site (19 in Si or Ge), this method was 0.21 eV off on average, or 17% of the gap (101% at worst), and mostly too high, where guessing mid-gap is 24% off. Any that it didn't find in the gap (8) count as at its edge. That missed our pass mark, since it often mistook the change from one guest to another. As it's run here, 30 levels of 3d metals were 0.19 eV from measured ones on average, or 22% of their mean depth, and mostly too high. Any that it didn't find in the gap (1) count as at its edge. The tests of the method as it's run here weren't blind: the calculation, and our rules for which values count, were refined after results on those cases had been seen, though nothing was fitted to them. With earlier builds and no larger supercell, a blind test passed our mark on 28 levels of Ti to Cu, nearly all in tetrahedral semiconductors, whose depths were 0.18 eV from measured ones on average (21% of the mean depth), though both in gaps of over 3.5 eV were 0.8 eV too high. Formation energies were checked only for 8 interstitial 3d metals in Si, and were 0.43 eV (16%) from measured ones on average, and mostly too low.", "formation_energies": "They are VASP's, all shifted by under 0.01 eV, which is our DFT code's difference from it on single points at a charge of 0, each with its own elements. That is because VASP's PAW files here are lighter."}, "values": {"host_band_gap_in_HSE06_eV": 1.67, "stable_charges": [1, 0, -1, -2], "transition_levels": [{"charges": "+1/0", "above_valence_band_eV": 0.42, "below_conduction_band_eV": 1.25}, {"charges": "0/-1", "above_valence_band_eV": 0.96, "below_conduction_band_eV": 0.71}, {"charges": "-1/-2", "above_valence_band_eV": 1.57, "below_conduction_band_eV": 0.1}], "formation_energy_with_fermi_level_at_valence_band_top_eV": {"+1": 0.99, "0": 1.41, "-1": 2.37, "-2": 3.95}, "formation_energy_with_fermi_level_in_mid_gap_eV": 1.41, "growth_for_these_energies": {"favours_the_defect": "most", "chemical_potentials_from_elements_at_0_K_eV": {"Cr": -0.75, "Al": -1.21}, "in_equilibrium_with": ["solid CrAs from the Materials Project", "solid AlAs from the Materials Project"]}, "unpaired_electrons": {"+1": 2, "0": 3, "-1": 4, "-2": 5}, "capture_of_a_carrier": {"charge_before": -1, "captures": "hole", "zero_phonon_line_eV": 0.96, "relaxation_energy_eV": 0.14, "mean_phonon_energy_meV": 21, "huang_rhys_factor": 6.7, "classical_barrier_to_nonradiative_capture_eV": 1.21, "emission_peak_if_radiative_eV": 0.82, "emission_width_at_300_K_eV": 0.21}}, "bader_charges": {"method": "Bader's partition of r²SCAN's density in our DFT code, on VASP's structures and spins, in units of e. They are usually much smaller than formal charges.", "by_the_cell's_charge": {"+1": {"guest": 1.03, "atom_that_it_replaces": 2.1, "nearest_neighbours": [{"element": "As", "count": 4, "mean_charge": -0.78, "in_the_perfect_crystal": -1.1}]}, "0": {"guest": 1.03, "atom_that_it_replaces": 2.1, "nearest_neighbours": [{"element": "As", "count": 4, "mean_charge": -0.83, "in_the_perfect_crystal": -1.1}]}, "−1": {"guest": 0.94, "atom_that_it_replaces": 2.1, "nearest_neighbours": [{"element": "As", "count": 4, "mean_charge": -0.87, "in_the_perfect_crystal": -1.1}]}, "−2": {"guest": 0.76, "atom_that_it_replaces": 2.1, "nearest_neighbours": [{"element": "As", "count": 4, "mean_charge": -0.87, "in_the_perfect_crystal": -1.1}]}}}, "second_code": {"method": "Our DFT code repeated the stable states in r²SCAN as single points on VASP's structures and spins, with its own PAW files and its own energies of the elements. It then searched each for a lower electronic state, with the spin free and the atoms held. The structures, the band edges, any change in a larger supercell and any hydrogen-like estimate are taken from the first calculation, so those aren't checked.", "levels_above_valence_band": {"(+1/0)": {"VASP_eV": 0.42, "dft_eV": 0.43, "difference_as_percent_of_the_gap": 0.8}, "(0/−1)": {"VASP_eV": 0.96, "dft_eV": 0.97, "difference_as_percent_of_the_gap": 0.8}, "(−1/−2)": {"VASP_eV": 1.57, "dft_eV": 1.59, "difference_as_percent_of_the_gap": 1.1}}, "formation_energy_from_the_elements_in_mid_gap": {"VASP_eV": 1.87, "dft_eV": 1.87, "difference_as_percent": 0.1}, "search_by_charge": {"+1": "It found no state more than 0.05 eV lower.", "0": "It found no state more than 0.05 eV lower.", "−1": "It found no state more than 0.05 eV lower.", "−2": "It found no state more than 0.05 eV lower."}}}, "HSE06": {"method": {"name": "HSE06 supercell at one k-point, with the atoms relaxed from where r²SCAN left them after a search in PBEsol, and corrected for its size, with r²SCAN's changes of energy in a larger supercell of 96 atoms at four k-points", "program": "Our DFT code, after the semilocal runs in VASP 6.6.1, with our own scripts for the search, the relaxations and the size correction", "known_error": "As it's run here, against 45 measured levels of 3d metals on a site (19 in Si or Ge), this method was 0.18 eV off on average, or 16% of the gap (101% at worst), where guessing mid-gap is 24% off. Any that it didn't find in the gap (7) count as at its edge. That missed our pass mark, since it often mistook the change from one guest to another. As it's run here, 30 levels of 3d metals were 0.18 eV from measured ones on average, or 21% of their mean depth. Any that it didn't find in the gap (5) count as at its edge. The tests of the method as it's run here weren't blind: the calculation, and our rules for which values count, were refined after results on those cases had been seen, though nothing was fitted to them."}, "values": {"host_band_gap_eV": 1.67, "stable_charges": [1, 0, -1], "transition_levels": [{"charges": "+1/0", "above_valence_band_eV": 0.2, "below_conduction_band_eV": 1.48}, {"charges": "0/-1", "above_valence_band_eV": 0.74, "below_conduction_band_eV": 0.93}], "capture_of_a_carrier": {"charge_before": 0, "captures": "electron", "zero_phonon_line_eV": 0.93, "relaxation_energy_eV": 0.16, "mean_phonon_energy_meV": 22, "huang_rhys_factor": 6.9, "classical_barrier_to_nonradiative_capture_eV": 0.96, "emission_peak_if_radiative_eV": 0.77, "emission_width_at_300_K_eV": 0.22}}}, "DD-RSH-CAM": {"method": {"name": "DD-RSH-CAM supercell at one k-point, with the atoms relaxed from where r²SCAN left them after a search in PBEsol, and corrected for its size, with r²SCAN's changes of energy in a larger supercell of 96 atoms at four k-points", "program": "Our DFT code, after the semilocal runs in VASP 6.6.1, with our own scripts for the search, the relaxations and the size correction", "known_error": "As it's run here, against 42 measured levels of 3d metals on a site (19 in Si or Ge), this method was 0.23 eV off on average, or 19% of the gap (89% at worst), where guessing mid-gap is 24% off. Any that it didn't find in the gap (7) count as at its edge. That missed our pass mark, since it often mistook the change from one guest to another. It gave no value for 3 more. As it's run here, 27 levels of 3d metals were 0.44 eV from measured ones on average, or 51% of their mean depth. We count that as a miss. Any that it didn't find in the gap (7) count as at its edge. It gave no value for 3 more, which may be the harder ones. The tests of the method as it's run here weren't blind: the calculation, and our rules for which values count, were refined after results on those cases had been seen, though nothing was fitted to them."}, "values": {"host_band_gap_eV": 1.89, "stable_charges": [1, 0, -1], "transition_levels": [{"charges": "+1/0", "above_valence_band_eV": 0.04, "below_conduction_band_eV": 1.85}, {"charges": "0/-1", "above_valence_band_eV": 0.52, "below_conduction_band_eV": 1.37}], "capture_of_a_carrier": {"charge_before": 0, "captures": "electron", "zero_phonon_line_eV": 1.37, "relaxation_energy_eV": 0.17, "mean_phonon_energy_meV": 23, "huang_rhys_factor": 7.4, "classical_barrier_to_nonradiative_capture_eV": 2.08, "emission_peak_if_radiative_eV": 1.2, "emission_width_at_300_K_eV": 0.23}}}}, "formation_energy_from_the_elements_in_mid_gap": {"about": "The guest comes from its element at 0 K, and any atom that it replaces returns to its own, so no compound limits their chemical potentials. The Fermi level is in the middle of HSE06's gap, and each method has its own lowest charge there. The elements have r²SCAN's structures and magnetic orders in each method, but for weak moments and moves worth under 0.05 eV, and any change that r²SCAN found in a larger supercell is added in each. Unless it's noted otherwise, the r²SCAN and rev-vdW-DF2 values are VASP's, shifted by our DFT code's difference from it on single points in r²SCAN. The HSE06 value comes from the same code and supercells as its levels, with no dispersion forces. The rev-vdW-DF2 value comes from single points in VASP on r²SCAN's structures and spins, at each charge within 0.5 eV of the lowest in r²SCAN. HSE06's and rev-vdW-DF2's formation energies haven't been checked against measurements. The charge in mid-gap is 0 in r²SCAN, −1 in HSE06, 0 in rev-vdW-DF2. HSE06's value rests on elemental Cr, and a hybrid is poorly suited to a magnetic metal.", "r²SCAN": {"program": "VASP, shifted towards our DFT code", "charge": 0, "energy_eV": 1.87}, "HSE06": {"program": "our DFT code", "charge": -1, "energy_eV": 1.74, "by_charge_with_fermi_level_at_valence_band_top_eV": {"+1": 1.63, "0": 1.83, "−1": 2.57}}, "rev-vdW-DF2": {"program": "VASP, shifted towards our DFT code", "charge": 0, "energy_eV": 2.18}, "agreement": {"on_the_sign": "they agree", "spread_eV": 0.44, "spread_as_percent_of_the_mean_size": 23}}, "explaining_quantities": {"about": "These are for the first supercell, and the charges that came out stable, except those whose energy is only an estimate. Each functional relaxes from the last one's structure, and stops once it's predicted to gain under 8 meV more (16 in r²SCAN, after its first step), so distances may be a few hundredths of an Å off its own minimum, or still the last one's. One k-point can split bonds that should be equal, by as much as 6% for a soft centre in a narrow gap, and so a splitting of that size doesn't show a real distortion. A guest's move off its site may be false too. Orbitals are Kohn–Sham ones at the supercell's one k-point, which misses the band edges, and count from that functional's own valence-band top with no correction for the cell's charge, so they aren't transition levels. The nearest atoms needn't all be bonded.", "host_band_edges_on_r²SCAN's_structure_with_the_mean_potentials_aligned": {"r²SCAN": {"valence_band_top_eV": 0.0, "conduction_band_bottom_eV": 1.28}, "HSE06": {"valence_band_top_eV": -0.18, "conduction_band_bottom_eV": 1.49}}, "host_static_permittivity_in_r²SCAN_principal_values": [12.6, 12.6, 12.6], "r²SCAN": {"moments_and_shares": "within VASP's atomic spheres", "nearest_atoms_of_the_replaced_atom_Å": {"As": [2.45, 2.45, 2.45, 2.45]}, "by_charge": {"+1": {"nearest_atoms_Å": {"As": [2.42, 2.43, 2.43, 2.43]}, "guest_off_its_site_Å": 0.01, "largest_move_of_a_host_atom_Å": 0.04, "the_cell's_moment_μB": 2, "moment_on_the_guest_μB": 2.59, "highest_filled_orbital": {"eV": -0.67, "percent_on_the_guest": 4}, "lowest_empty_orbital": {"eV": 0.32, "percent_on_the_guest": 50}}, "0": {"nearest_atoms_Å": {"As": [2.44, 2.45, 2.47, 2.47]}, "guest_off_its_site_Å": 0.11, "largest_move_of_a_host_atom_Å": 0.1, "the_cell's_moment_μB": 3, "moment_on_the_guest_μB": 2.91, "highest_filled_orbital": {"eV": 0.1, "percent_on_the_guest": 45}, "lowest_empty_orbital": {"eV": 0.66, "percent_on_the_guest": 57}}, "-1": {"nearest_atoms_Å": {"As": [2.47, 2.47, 2.48, 2.48]}, "guest_off_its_site_Å": 0.0, "largest_move_of_a_host_atom_Å": 0.09, "the_cell's_moment_μB": 4, "moment_on_the_guest_μB": 3.25, "highest_filled_orbital": {"eV": 0.56, "percent_on_the_guest": 58}, "lowest_empty_orbital": {"eV": 1.06, "percent_on_the_guest": 63}}, "-2": {"nearest_atoms_Å": {"As": [2.47, 2.47, 2.47, 2.47]}, "guest_off_its_site_Å": 0.0, "largest_move_of_a_host_atom_Å": 0.07, "the_cell's_moment_μB": 5, "moment_on_the_guest_μB": 3.5, "highest_filled_orbital": {"eV": 1.1, "percent_on_the_guest": 68}, "lowest_empty_orbital": {"eV": 2.01, "percent_on_the_guest": 2}}}}, "HSE06": {"moments_and_shares": "Hirshfeld's and Voronoi's, in our DFT code", "nearest_atoms_of_the_replaced_atom_Å": {"As": [2.45, 2.45, 2.45, 2.45]}, "by_charge": {"+1": {"nearest_atoms_Å": {"As": [2.44, 2.44, 2.45, 2.45]}, "guest_off_its_site_Å": 0.02, "largest_move_of_a_host_atom_Å": 0.04, "the_cell's_moment_μB": 2, "moment_on_the_guest_μB": 3.09, "highest_filled_orbital": {"eV": -0.73, "percent_on_the_guest": 1}, "lowest_empty_orbital": {"eV": 0.59, "percent_on_the_guest": 35}}, "0": {"nearest_atoms_Å": {"As": [2.46, 2.46, 2.48, 2.48]}, "guest_off_its_site_Å": 0.12, "largest_move_of_a_host_atom_Å": 0.12, "the_cell's_moment_μB": 3, "moment_on_the_guest_μB": 3.3, "highest_filled_orbital": {"eV": -0.21, "percent_on_the_guest": 21}, "lowest_empty_orbital": {"eV": 1.03, "percent_on_the_guest": 45}}, "-1": {"nearest_atoms_Å": {"As": [2.49, 2.49, 2.49, 2.49]}, "guest_off_its_site_Å": 0.0, "largest_move_of_a_host_atom_Å": 0.1, "the_cell's_moment_μB": 4, "moment_on_the_guest_μB": 3.67, "highest_filled_orbital": {"eV": 0.16, "percent_on_the_guest": 32}, "lowest_empty_orbital": {"eV": 1.75, "percent_on_the_guest": 53}}}}, "DD-RSH-CAM": {"moments_and_shares": "Hirshfeld's and Voronoi's, in our DFT code", "nearest_atoms_of_the_replaced_atom_Å": {"As": [2.45, 2.45, 2.45, 2.45]}, "by_charge": {"+1": {"nearest_atoms_Å": {"As": [2.47, 2.47, 2.47, 2.47]}, "guest_off_its_site_Å": 0.02, "largest_move_of_a_host_atom_Å": 0.04, "the_cell's_moment_μB": 2, "moment_on_the_guest_μB": 3.45, "highest_filled_orbital": {"eV": -0.71, "percent_on_the_guest": 1}, "lowest_empty_orbital": {"eV": 0.56, "percent_on_the_guest": 26}}, "0": {"nearest_atoms_Å": {"As": [2.48, 2.48, 2.49, 2.49]}, "guest_off_its_site_Å": 0.14, "largest_move_of_a_host_atom_Å": 0.15, "the_cell's_moment_μB": 3, "moment_on_the_guest_μB": 3.45, "highest_filled_orbital": {"eV": -0.36, "percent_on_the_guest": 12}, "lowest_empty_orbital": {"eV": 1.14, "percent_on_the_guest": 42}}, "-1": {"nearest_atoms_Å": {"As": [2.52, 2.52, 2.52, 2.52]}, "guest_off_its_site_Å": 0.0, "largest_move_of_a_host_atom_Å": 0.12, "the_cell's_moment_μB": 4, "moment_on_the_guest_μB": 3.75, "highest_filled_orbital": {"eV": -0.08, "percent_on_the_guest": 18}, "lowest_empty_orbital": {"eV": 2.28, "percent_on_the_guest": 42}}}}}, "structure": {"host": {"relaxed_in": "r²SCAN", "relaxed_by": "our DFT code", "cell": {"a": 5.671}, "sites": [["Ga", "3c", 0, 0.5, 0.5], ["Al", "1a", 0, 0, 0], ["As", "4e", 0.2498, 0.2498, 0.2498]], "starting_structure": "an ordered model of a disordered alloy, made by putting other elements into a structure from the Materials Project or the Crystallography Open Database and relaxing it with the learned potential PET-OMat"}, "defect_in_r²SCAN": {"supercell_vectors_Å": [[-5.671, -5.671, 5.671], [-5.671, 5.671, 5.671], [-5.671, 0.0, -11.342]], "the_16_nearest_atoms_from_the_guest_by_charge_Å": {"+1": [["As", 1.41, 1.4, 1.39], ["As", -1.39, 1.4, -1.41], ["As", 1.4, -1.4, -1.4], ["As", -1.4, -1.41, 1.4], ["Ga", -2.83, 0.02, 2.84], ["Ga", -2.83, -2.84, -0.04], ["Ga", -0.02, 2.84, 2.84], ["Ga", 0.04, -2.85, 2.83], ["Ga", 2.84, -2.84, 0.02], ["Ga", -2.84, 2.84, 0.02], ["Ga", 2.85, -0.03, 2.83], ["Ga", -0.03, -2.84, -2.85], ["Ga", 0.03, 2.84, -2.85], ["Ga", -2.84, -0.03, -2.85], ["Ga", 2.85, 2.84, -0.04], ["Ga", 2.84, 0.02, -2.85]], "0": [["As", 1.5, -1.27, -1.45], ["As", -1.5, -1.26, 1.46], ["As", 1.4, 1.49, 1.37], ["As", -1.41, 1.5, -1.36], ["Ga", 0.0, -2.69, -2.81], ["Ga", 0.01, -2.69, 2.82], ["Ga", -2.86, -2.71, 0.02], ["Ga", 2.86, -2.72, -0.01], ["Ga", -2.84, 0.11, -2.81], ["Ga", 2.84, 0.11, 2.82], ["Ga", 0.0, 2.92, -2.8], ["Ga", 0.0, 2.92, 2.81], ["Ga", 2.9, 0.11, -2.88], ["Ga", 2.85, 2.94, -0.01], ["Ga", -2.9, 0.11, 2.89], ["Ga", -2.85, 2.94, 0.02]], "-1": [["As", 1.46, -1.36, -1.46], ["As", -1.46, -1.36, 1.46], ["As", 1.46, 1.36, 1.47], ["As", -1.46, 1.36, -1.47], ["Ga", 0.03, 2.79, 2.82], ["Ga", 2.83, 2.79, 0.02], ["Ga", -0.02, 2.79, -2.83], ["Ga", -2.83, 2.79, -0.03], ["Ga", -2.82, -2.8, 0.03], ["Ga", -0.03, -2.8, 2.83], ["Ga", 2.83, -2.8, -0.03], ["Ga", 0.03, -2.8, -2.83], ["Ga", -2.87, 0.01, -2.89], ["Ga", 2.88, 0.01, 2.88], ["Ga", -2.89, -0.03, 2.87], ["Ga", 2.89, -0.03, -2.88]], "-2": [["As", 1.43, 1.42, 1.43], ["As", -1.42, 1.42, -1.44], ["As", -1.42, -1.45, 1.42], ["As", 1.42, -1.45, -1.42], ["Ga", -2.83, -0.07, 2.81], ["Ga", -2.82, 2.82, -0.05], ["Ga", 0.04, 2.82, 2.82], ["Ga", 2.83, 2.82, 0.04], ["Ga", 2.83, -0.07, -2.82], ["Ga", -0.04, 2.82, -2.83], ["Ga", 2.82, 0.03, 2.83], ["Ga", -2.82, 0.03, -2.84], ["Ga", -2.83, -2.86, 0.06], ["Ga", -0.06, -2.86, 2.84], ["Ga", 2.84, -2.86, -0.06], ["Ga", 0.06, -2.86, -2.84]]}}}, "notes": {"on all the methods": ["Charges from +3 to −3 were calculated, in a supercell of 48 atoms whose images lie 9.8 Å apart. There, at one mean-value k-point, away from Γ, VASP relaxed 59 defect structures with PBEsol, and then, with r²SCAN, the best at each charge that the defect held. A relaxation stops, often at its first step in the second functional, once it is predicted to gain under 4 meV more in the first or 8 meV in the second (16 after its first step), and that gain is counted. One that runs out of steps may have up to 50 meV left. The size correction (after Kumagai and Oba) uses a static permittivity of 12.6. Of the structures in PBEsol, 24 began from random distortions, at charges of +1, 0, −1 and −2. Where PBEsol left other forms near the best there, the lowest few were relaxed in r²SCAN too. That stage found no clearly lower state that is counted.", "Only the nearest neighbours are listed, so longer bonds may be left out.", "Every value leaves out spin–orbit coupling, which in r²SCAN narrows the host's gap by 0.10 eV (8%).", "The host was relaxed with its symmetry kept. On a coarser k-mesh that both codes took, VASP's gap with the supercell's PAW files differs from our DFT code's in HSE06 by −0.017 eV (−1.0%), and in DD-RSH-CAM by −0.084 eV (−4.5%). The conduction-band bottom is set by our DFT code's gap, so depths below it from VASP's cells would change by as much against VASP's own.", "DD-RSH-CAM's share of exact exchange comes from the electronic permittivity in r²SCAN, and wasn't made self-consistent. Fitted to the screening in the random-phase approximation on r²SCAN's bands, its inverse range is 1.20 Å⁻¹.", "The search can still miss a lower structure. In 91 settled defects of a random sample, twelve further random starting structures at each charge that they held lowered the least energy at some Fermi level by over 0.1 eV in 11, in r²SCAN's first supercell. The median of those falls was 0.4 eV (17% of the gap), and the largest 1.9 eV. Counting unstable charges too, 27 of 424 states fell by over 0.1 eV. This record's values include no such further random structures.", "To scale any error here, 0.1 eV is 6% of this crystal's gap in HSE06. The tests and other runs of ours that the methods' notes cite mostly used earlier builds of the programs."], "on r²SCAN": ["Aligned by the mean electrostatic potential, HSE06's valence-band top lies 0.18 eV below r²SCAN's, and its conduction-band bottom 0.21 eV above r²SCAN's, whose gap is 1.28 eV with the supercell's settings. Unless it is said below, a deep level stays put while those edges move, so its depth changes by that edge's shift.", "With r²SCAN, VASP also relaxed the states that are stable or nearly so in a larger supercell, of 96 atoms whose images lie 13.9 Å apart, and corrected them likewise. That changed their energies by −0.26 eV at +1, −0.10 eV at 0, −0.02 eV at −1 and −0.01 eV at −2. In that cell they and the perfect crystal were last relaxed with four k-points in place of one, which by itself changed their energies by up to 0.04 eV. The results include those changes, while the structures and the relaxation that follows a capture are the first cell's. Any other charge takes the change of the nearest one that was repeated. Counting from the valence-band top, the first cell alone gave (+1/0) at 0.26 eV; (0/−1) at 0.88 eV; (−1/−2) at 1.57 eV. A still larger cell might move (+1/0) by up to as much again, either way.", "At a charge of +1, with two unpaired electrons and 81% of the atoms' spin on one Cr, it has 4 As at 2.43 Å, where Al had 4 As at 2.45 Å. At a charge of 0, with three unpaired electrons and 86% of the atoms' spin on one Cr, it has 4 As at 2.46 Å, where Al had 4 As at 2.45 Å. At a charge of −1, with four unpaired electrons and 90% of the atoms' spin on one Cr, it has 4 As at 2.48 Å, where Al had 4 As at 2.45 Å. At a charge of −2, with five unpaired electrons and 87% of the atoms' spin on one Cr, it has 4 As at 2.47 Å, where Al had 4 As at 2.45 Å.", "These energies put the crystal 3 meV per atom above its competing phases of other formulas, which is within the functional's error, so it is taken as level with them, which narrows the chemical potentials' range or fixes them.", "At a charge of −1 the defect can capture a hole from the valence-band top, which frees 0.96 eV. The atoms then move, by 2.6 amu^½ Å in mass-weighted distance, and give 0.14 eV to phonons, so the emission peaks at 0.82 eV. Of that relaxation, 0.02 eV is the correction for the cell's size, mostly for the ions' polarisation beyond it. The motion and its forces are only those within the cell. By the forces that set off that motion, the phonons' mean energy is 21 meV, and so the Huang–Rhys factor is 6.7. That makes the band 0.13 eV wide at half its height in the cold, and 0.21 eV at 300 K. The two states' parabolas cross 1.2 eV up, which is the classical barrier to capture without light. Any error in HSE06's gap passes into these energies. Stiff modes rule the phonons' mean energy, so the Huang–Rhys factor is a lower bound. This isn't the light of a transition within Cr's own d or f shells, which wasn't calculated. In our tests of an earlier version of this method in GaN, emission peaks were 0.15 to 0.9 eV too low, or 4 to 26% of its gap.", "Where Cr has a partly filled d or f shell, its levels are less sure, since r²SCAN misplaces such a shell. That near the conduction-band bottom, and at so high a charge, (−1/−2) may not lie in the gap at all, given the error of the correction for the cell's size.", "With the Fermi level at the valence-band top, the formation energy is 3.35 eV at a charge of +3. By these runs that charge is never stable, and in a larger cell the defect may not keep it.", "The level (−1/−2) lies inside r²SCAN's own conduction band, and would leave the gap if it moved with that edge to HSE06's.", "The chemical potentials rest on energies at 0 K in r²SCAN, by our DFT code, of the elements, the host and any competing phases, each relaxed within its symmetry and searched for lower magnetic states in small cells. Those phases were picked from lists of known and predicted crystals by earlier calculations and learned potentials' estimates, so one may have been missed. Unmeasured cells that seem to be only the host with a little of the guest weren't counted.", "The formation energy depends only on the difference between the two chemical potentials, and other pairs may give the same."], "on HSE06": ["Our DFT code then relaxed the perfect cell and six of the defect's structures in HSE06, on the same lattice. The perfect cell's atoms hardly moved. The valence-band top and the gap of 1.67 eV are HSE06's by our DFT code for the crystal's own cell, whose atoms were relaxed likewise, but on a k-mesh and with its symmetry kept. That hardly changed the gap.", "At each structure's end our DFT code searched for a lower electronic state, with the net spin free. The atoms were held in that search, so it can miss a state that is lower only once they have moved. At a charge of +3 it found a state 0.73 eV lower, with a net moment of 0.0 μB, which isn't counted, since a carrier is in a band or a wide orbital there, which gains too much by exchange with itself in so small a cell.", "With r²SCAN, VASP also relaxed the states that are stable or nearly so in a larger supercell, of 96 atoms whose images lie 13.9 Å apart, and corrected them likewise. That changed their energies by −0.26 eV at +1, −0.10 eV at 0, −0.02 eV at −1 and −0.01 eV at −2. In that cell they and the perfect crystal were last relaxed with four k-points in place of one, which by itself changed their energies by up to 0.04 eV. HSE06 wasn't run in that cell, and its energies at those charges are given the same changes. A still larger cell might move a level by up to as much again, either way. Any other charge takes the change of the nearest one that was repeated.", "As the Fermi level rises through the gap, the defect's charge goes from +1 to 0, then −1. (+1/0) lies 0.20 eV above the valence-band top and 1.48 eV below the conduction-band bottom. (0/−1) lies 0.74 eV above the valence-band top and 0.93 eV below the conduction-band bottom.", "Counting from the valence-band top, the study from r²SCAN's energies, in the same gap, has (+1/0) at 0.42 eV; (0/−1) at 0.96 eV; (−1/−2) at 1.57 eV.", "At a charge of +1, with two unpaired electrons and 74% of the atoms' spin on one Cr, it has 4 As at 2.45 Å, where Al had 4 As at 2.45 Å. At a charge of 0, with three unpaired electrons and 88% of the atoms' spin on one Cr, it has 4 As at 2.47 Å, where Al had 4 As at 2.45 Å. At a charge of −1, with four unpaired electrons and 92% of the atoms' spin on one Cr, it has 4 As at 2.49 Å, where Al had 4 As at 2.45 Å.", "The defect's own relaxation in HSE06 gained 0.02 eV at +3, 0.01 eV at +1, 0.01 eV at 0, 0.01 eV at −1 and 0.01 eV at −2.", "At a charge of 0 the defect can capture an electron from the conduction-band bottom, which frees 0.93 eV. The atoms then move, by 2.7 amu^½ Å in mass-weighted distance, and give 0.16 eV to phonons, so the emission peaks at 0.77 eV. Of that relaxation, 0.03 eV is the correction for the cell's size, mostly for the ions' polarisation beyond it. The motion and its forces are only those within the cell. By the forces that set off that motion, the phonons' mean energy is 22 meV, and so the Huang–Rhys factor is 6.9. That makes the band 0.14 eV wide at half its height in the cold, and 0.22 eV at 300 K. The two states' parabolas cross 0.96 eV up, which is the classical barrier to capture without light. Any error in HSE06's gap passes into these energies. Stiff modes rule the phonons' mean energy, so the Huang–Rhys factor is a lower bound. This isn't the light of a transition within Cr's own d or f shells, which wasn't calculated. This hybrid's light, as it's calculated here, wasn't checked against measurement.", "Where Cr has a partly filled d or f shell, its levels are less sure, since its starting structures and spins come from semilocal functionals, and a hybrid too can misplace such a shell."], "on DD-RSH-CAM": ["Our DFT code then relaxed the perfect cell and six of the defect's structures in DD-RSH-CAM, on the same lattice. The perfect cell's atoms moved by up to 0.01 Å, which gained 0.01 eV, and the defect's structures were given the same moves beforehand. The valence-band top and the gap of 1.89 eV are DD-RSH-CAM's by our DFT code for the crystal's own cell, whose atoms were relaxed likewise, but on a k-mesh and with its symmetry kept. That widened the gap by 0.01 eV. DD-RSH-CAM's share of exact exchange falls from 100% at short range to 9% at long range, which is the inverse of the crystal's electronic permittivity, and is half way between at 0.4 Å.", "At each structure's end our DFT code searched for a lower electronic state, with the net spin free. The atoms were held in that search, so it can miss a state that is lower only once they have moved. At a charge of +3 it found a state 2.07 eV lower, with a net moment of 2.0 μB, which isn't counted, since a carrier is in a band or a wide orbital there, which gains too much by exchange with itself in so small a cell.", "With r²SCAN, VASP also relaxed the states that are stable or nearly so in a larger supercell, of 96 atoms whose images lie 13.9 Å apart, and corrected them likewise. That changed their energies by −0.26 eV at +1, −0.10 eV at 0, −0.02 eV at −1 and −0.01 eV at −2. In that cell they and the perfect crystal were last relaxed with four k-points in place of one, which by itself changed their energies by up to 0.04 eV. DD-RSH-CAM wasn't run in that cell, and its energies at those charges are given the same changes. A still larger cell might move a level by up to as much again, either way. Any other charge takes the change of the nearest one that was repeated.", "As the Fermi level rises through the gap, the defect's charge goes from +1 to 0, then −1. (+1/0) lies 0.04 eV above the valence-band top and 1.85 eV below the conduction-band bottom. (0/−1) lies 0.52 eV above the valence-band top and 1.37 eV below the conduction-band bottom.", "Counting from the valence-band top, the study from r²SCAN's energies, in HSE06's gap of 1.7 eV, has (+1/0) at 0.42 eV; (0/−1) at 0.96 eV; (−1/−2) at 1.57 eV. That puts (+1/0) 1.25 eV, (0/−1) 0.71 eV and (−1/−2) 0.10 eV below HSE06's conduction-band bottom.", "At a charge of +1, with two unpaired electrons and 70% of the atoms' spin on one Cr, it has 4 As at 2.47 Å, where Al had 4 As at 2.45 Å. At a charge of 0, with three unpaired electrons and 86% of the atoms' spin on one Cr, it has 4 As at 2.48 Å, where Al had 4 As at 2.45 Å. At a charge of −1, with four unpaired electrons and 94% of the atoms' spin on one Cr, it has 4 As at 2.52 Å, where Al had 4 As at 2.45 Å.", "The defect's own relaxation in DD-RSH-CAM gained 0.02 eV at +3, 0.07 eV at +1, 0.03 eV at 0, 0.05 eV at −1 and 0.02 eV at −2.", "At a charge of 0 the defect can capture an electron from the conduction-band bottom, which frees 1.37 eV. The atoms then move, by 2.9 amu^½ Å in mass-weighted distance, and give 0.17 eV to phonons, so the emission peaks at 1.20 eV. Of that relaxation, 0.03 eV is the correction for the cell's size, mostly for the ions' polarisation beyond it. The motion and its forces are only those within the cell. By the forces that set off that motion, the phonons' mean energy is 23 meV, and so the Huang–Rhys factor is 7.4. That makes the band 0.15 eV wide at half its height in the cold, and 0.23 eV at 300 K. The two states' parabolas cross 2.1 eV up, which is the classical barrier to capture without light. Any error in DD-RSH-CAM's gap passes into these energies. Stiff modes rule the phonons' mean energy, so the Huang–Rhys factor is a lower bound. This isn't the light of a transition within Cr's own d or f shells, which wasn't calculated. This hybrid's light, as it's calculated here, wasn't checked against measurement.", "Where Cr has a partly filled d or f shell, its levels are less sure, since its starting structures and spins come from semilocal functionals, and a hybrid too can misplace such a shell.", "The level (+1/0) lies so near the valence-band top that the charge +1 may not be stable."]}, "run_times": ["HSE06 single point, with a search for lower states, in our DFT code, 2 runs (48 atoms): 221 to 592 s each on 8 vCPUs (AMD EPYC, Intel Xeon).", "HSE06 relaxation, with a search for lower states, in our DFT code, 7 runs (48 atoms): 96 to 1,505 s each on 8 vCPUs (AMD EPYC, Intel Xeon).", "HSE06 band edges of the host in our DFT code, 2 runs (8 atoms): 16 to 22 s each on 16 vCPUs (AMD EPYC, Intel Xeon).", "HSE06 relaxation of the host's own cell in our DFT code (8 atoms): 14 s on 8 vCPUs (AMD EPYC).", "DD-RSH-CAM single point, with a search for lower states, in our DFT code, 2 runs (48 atoms): 241 to 657 s each on 8 vCPUs (AMD EPYC).", "DD-RSH-CAM relaxation, with a search for lower states, in our DFT code, 7 runs (48 atoms): 134 to 2,035 s each on 8 vCPUs (AMD EPYC, Intel Xeon).", "DD-RSH-CAM band edges of the host in our DFT code, 2 runs (8 atoms): 21 to 25 s each on 16 vCPUs (AMD EPYC, Intel Xeon).", "DD-RSH-CAM relaxation of the host's own cell in our DFT code (8 atoms): 29 s on 8 vCPUs (Intel Xeon).", "HSE06 single point of a reference in our DFT code, 2 runs (1 to 2 atoms): 7 to 29 s each on 8 vCPUs (AMD EPYC).", "r²SCAN single point, with a search for lower states, in our DFT code, 5 runs (48 atoms): 32 to 245 s each on 8 vCPUs (AMD EPYC, Intel Xeon).", "r²SCAN single point of a reference in our DFT code, 2 runs (1 to 2 atoms): 4 to 8 s each on 8 vCPUs (AMD EPYC)."]}